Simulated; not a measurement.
{"formula": "PuHI2", "space_group": "R3m", "property": "magnetic ground state among collinear orders", "method": {"name": "r²SCAN+rVV10", "program": "dft", "known_error": "On compounds of Ce, Yb and the actinides in our tests, it told rightly whether a magnet has a net moment or is an antiferromagnet in 29 of 41, and gave moments to 30 of 43 that have no magnetic order."}, "notes": ["The moments are spins alone, and a site's is that within a sphere whose radius is about 0.4 of its atom's shortest bond.", "The values with spin–orbit coupling rest on a further run, with no atom moved and the spins started along c. All the others leave it out. A small change in an actinide's spin doesn't show that the coupling matters little.", "A partly filled 5f shell has several states in r²SCAN, and a calculation can end in one that is up to 0.1 eV per atom above the lowest, with another gap and another ranking of the magnetic orders.", "The moments on plutonium are the spins alone, without the orbital moment, which opposes the spin and is usually as large or larger. The real moments on plutonium, and their order, may be quite different, or they may vanish. With five 5f electrons plutonium's real moment is about 1 μB at most, and with six it is zero, so a larger spin here doesn't mean a larger real moment.", "r²SCAN puts the filled 5f levels of plutonium too high and the empty ones too low, so the real gap may be much wider than r²SCAN's, as it was by 1.5 to 2 eV in our tests of three dioxides.", "With spin–orbit coupling a gap in r²SCAN+rVV10 is usually too narrow, so it needn't be nearer the real one than the gap without.", "The nearest spins form triangles, whose three spins can't all be opposed. So a non-collinear order, which this search leaves out, may be lower."], "caution": "Some of these results are doubtful; see the notes after them.", "values": {"magnetic_order": "antiferromagnetic", "kind_of_order_is_decided_in_this_method": true, "net_moment_μB_per_formula_unit": 0.0, "site_moments_μB": {"Pu": [4.42, -4.42]}, "with_spin_orbit": {"sizes_of_spin_moments_μB": {"Pu": 4.24}}, "without_it_on_the_same_k_points": {"sizes_of_spin_moments_μB": {"Pu": 4.42}}, "list_of_orders_from_another_structure_or_filling": [{"order": "the ground state's order (spins opposed in 2/3 of the Pu–Pu pairs at 4.04 Å, 2/3 at 7.00 Å and 2/3 at 8.10 Å)", "energy_meV_per_magnetic_atom": -63}, {"order": "spins opposed in 2/3 of the Pu–Pu pairs at 4.04 Å, 2/3 at 7.00 Å and 1/3 at 8.10 Å", "energy_meV_per_magnetic_atom": -63}, {"order": "spins opposed in 2/3 of the Pu–Pu pairs at 4.04 Å, 1/3 at 7.00 Å and 1/3 at 8.10 Å", "energy_meV_per_magnetic_atom": -51}, {"order": "spins opposed in none of the Pu–Pu pairs at 4.04 Å, none at 7.00 Å and all at 8.10 Å", "energy_meV_per_magnetic_atom": -4.5}, {"order": "parallel spins", "energy_meV_per_magnetic_atom": 0}]}, "structure": {"cell": {"a": 4.068, "c": 23.235}, "sites": [["Pu", "3a", 0, 0, 0], ["H", "3a", 0, 0, 0.3333], ["I", "3a", 0, 0, 0.5741], ["I", "3a", 0, 0, 0.7591]], "relaxed_in": "r²SCAN+rVV10", "starting_structure": "a calculated one from the Alexandria database"}, "ground_state": {"method": "r²SCAN+rVV10", "program": "dft", "energy_above_hull_meV_per_atom": 0}, "notes_on_the_results": {"notes": ["By their coarse meshes of k-points, the list's energies can be several meV off.", "Spins are opposed in 2/3 of the Pu–Pu pairs at 4.07 Å. The spins form alternating (012) layers, 3.4 Å apart.", "This is the lowest state found from nine collinear starts. The list's distances and energies, per Pu, are from rougher runs with fewer k-points, on the structure to which parallel spins first relaxed. With the two compared states relaxed and with the full k-points, this state lies 5.5 meV per Pu below parallel spins. In the list, the states at −4.5 and 0 are metals.", "Parallel spins gain 57 meV per Pu on leaving the crystal's symmetry, under which the electrons share a degenerate level's orbitals equally. That comes from filling some of those orbitals rather than others, together with the distortion, and mostly from the filling if the atoms hardly move. The comparison of the orders allows for it.", "Spin–orbit coupling, which the search of orders leaves out, splits an f shell's levels by itself, so the real crystal may gain nothing by distorting.", "In its magnetic order, a distortion shifts atoms by up to 0.01 Å, which is averaged out in the structure that is given.", "The list is from before parallel spins gained 57 meV per Pu, so its differences hold much of that gain, and aren't couplings of the spins."]}}